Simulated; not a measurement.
{"material": "amorphous Si₆₅B₂₆Al₉ oxide", "family": "silicate glasses and oxynitrides", "design": {"base": "Si", "second": "B", "second_percent": 26, "third": "Al", "third_percent": 9, "fourth": null, "fourth_percent": 0, "nitrogen": 0}, "nominal_atomic_percent": {"Al": 3.19, "B": 9.2, "O": 64.6, "Si": 23.01}, "method": "One cell of this glass, which learned potentials quenched from the melt and DFT then relaxed. One cell's values scatter about the glass's. Springs kept the hot anions from pairing. So fast a quench leaves more disorder than a real glass has, and the composition may really crystallise or unmix. VASP then calculated the cells in r²SCAN+rVV10 at one k-point, without spin. A cell counts as relaxed if no force is over 0.15 eV/Å. A learned potential proposes how the ions follow a strain or a field, and directions in which it slides are pinned. That can leave one cell's modulus a fifth too high. The moduli are Voigt's averages, an upper bound. Neighbours are counted within 1.32 times the cation's usual distance to its three nearest anions, and their means are over the cations. The mean bond length averages each kind of bond's median. The formation energy is from the elements' crystals and molecules, whose runs had their own cutoff and k-meshes, with no correction. The electrons' responses are plain r²SCAN's. The spectrum is of independent electrons on a finer mesh, with the empty bands raised by HSE06's shift. Tauc's line is fitted where α is 30,000 to 200,000 per cm, and no gap is given where it ends well below the cells' lowest transitions. The index is at 633 nm, from ε∞ in a finite field, with that spectrum's dispersion.", "check_against_measurements": {"summary": "Against measurements on dense films and bulk glasses of oxides and oxynitrides, this method's mean error, and its root-mean-square error in a change, were: density 1% low and 5% (45 cases); Young's modulus 18% low and 21% (29 cases); index 1% high and 3% (34 cases); dielectric constant κ 3% low and 37% (76 cases); Tauc gap 13% low and 23% (31 cases, and 1 with no value). Over amorphous materials of all sorts, they were 1% high and 2% for 50 bond lengths, and 1% high and 13% for 53 coordination numbers. No formation energy or thermal conductivity was compared.", "properties": {"density": {"bar": "met", "least_change_taken_as_resolved": "12%"}, "Young's modulus": {"bar": "missed, with an error in a change of 21% (23% among films), against a bar of 11% and 64% for predicting no change", "least_change_taken_as_resolved": "26%"}, "refractive index": {"bar": "missed, with an error in a change of 4.1% among films, against a bar of 3.5% and 19% for predicting no change", "least_change_taken_as_resolved": "7%"}, "dielectric constant κ": {"bar": "missed, with an error in a change of 37% (45% among films), against a bar of 15% and 90% for predicting no change", "least_change_taken_as_resolved": "57%"}, "Tauc gap": {"bar": "missed, with an error in a change of 23%, against a bar of 9% and 39% for predicting no change", "least_change_taken_as_resolved": "26%"}, "mean bond length": {"bar": "missed, with an error in a change of 2.7% among films, against a bar of 2% and 22% for predicting no change", "least_change_taken_as_resolved": "4%"}, "mean coordination number": {"bar": "missed, with an error in a change of 13% (15% among films), against a bar of 10% and 69% for predicting no change", "least_change_taken_as_resolved": "17%"}}}, "atoms_in_the_cell": {"Al": 3, "B": 9, "O": 64, "Si": 23}, "density_g_per_cm3": 2.023, "youngs_modulus_gpa": 49.437, "mean_coordination": 3.743, "mean_bond_length_angstrom": 1.579, "formation_energy_ev_per_atom": -2.83, "static_dielectric_constant": 3.496, "refractive_index": 1.441, "tauc_gap_ev": 7.588, "bulk_modulus_gpa": 27.542, "shear_modulus_gpa": 20.584, "electronic_dielectric_constant": 2.054, "hse06_gap_between_levels_at_gamma_ev": 6.459, "failures": [], "structure_from_the_learned_potential": {"cubic_cell_side_angstrom": 11.512, "positions_angstrom": {"Al": [[10.342, 9.909, 7.767], [4.519, 8.606, 2.819], [2.746, 6.45, 1.35]], "B": [[7.165, 8.734, 1.912], [8.083, 2.897, 11.352], [8.087, 6.815, 8.36], [0.561, 7.619, 0.092], [10.562, 1.817, 11.337], [1.926, 2.14, 7.484], [9.286, 3.083, 7.866], [1.737, 6.465, 7.879], [9.402, 0.763, 6.771]], "O": [[7.076, 0.171, 10.232], [2.137, 10.193, 7.361], [5.061, 7.467, 10.338], [10.116, 3.874, 8.619], [0.443, 10.872, 0.164], [5.821, 4.547, 6.649], [9.755, 1.852, 7.544], [2.444, 5.826, 8.835], [1.41, 7.558, 1.132], [2.323, 10.783, 4.833], [10.85, 8.46, 6.701], [1.415, 0.193, 2.501], [0.463, 6.007, 7.574], [4.581, 0.621, 9.285], [11.186, 9.928, 9.263], [6.894, 8.002, 0.762], [11.046, 1.562, 1.042], [10.28, 11.256, 6.691], [4.02, 7.615, 4.143], [3.198, 2.384, 7.945], [8.385, 10.752, 4.125], [6.769, 10.008, 6.222], [10.375, 8.943, 3.921], [6.05, 0.414, 4.661], [5.117, 0.753, 0.384], [6.198, 9.062, 2.776], [3.701, 0.962, 3.488], [9.024, 1.775, 11.236], [0.902, 2.879, 7.949], [8.168, 0.787, 6.172], [9.435, 10.657, 11.088], [6.209, 5.58, 0.069], [1.648, 1.153, 6.584], [6.227, 4.167, 9.271], [7.148, 7.53, 7.66], [5.851, 2.118, 7.642], [4.862, 2.779, 4.992], [5.909, 2.006, 2.671], [11.167, 2.016, 10.185], [10.991, 8.498, 0.04], [0.778, 4.259, 10.196], [9.385, 6.606, 7.925], [8.485, 9.102, 2.071], [2.848, 5.636, 2.855], [10.368, 10.969, 2.351], [3.472, 5.162, 5.455], [2.756, 8.845, 9.689], [0.673, 6.791, 10.508], [10.427, 6.535, 5.411], [7.766, 6.291, 9.568], [6.906, 2.636, 0.406], [8.467, 8.29, 5.569], [8.351, 4.089, 10.832], [2.808, 5.452, 11.447], [8.671, 9.523, 7.999], [5.339, 5.245, 3.999], [5.086, 9.977, 10.605], [7.543, 0.289, 1.267], [2.153, 7.624, 7.299], [4.48, 8.934, 8.091], [4.4, 7.365, 1.367], [8.071, 3.568, 7.502], [3.475, 9.966, 2.585], [4.092, 0.288, 6.682]], "Si": [[7.703, 8.874, 6.903], [2.558, 11.35, 6.309], [10.69, 6.758, 7.022], [4.413, 8.795, 9.736], [0.008, 3.294, 9.196], [7.084, 5.059, 10.322], [8.263, 0.162, 11.327], [1.73, 5.567, 10.29], [4.456, 1.356, 7.85], [6.484, 3.6, 7.764], [3.829, 6.027, 4.053], [4.92, 4.372, 5.316], [5.443, 0.021, 10.479], [2.742, 11.176, 3.301], [9.357, 9.968, 3.112], [6.305, 1.39, 1.277], [10.007, 8.107, 5.213], [0.123, 0.089, 1.572], [7.344, 11.215, 5.28], [5.103, 1.533, 4.007], [5.64, 7.095, 0.295], [10.925, 9.926, 10.832], [2.818, 8.902, 8.023]]}}, "structure_relaxed_by_dft": {"cubic_cell_side_angstrom": 11.49, "positions_angstrom": {"Al": [[10.337, 9.888, 7.744], [4.508, 8.597, 2.817], [2.743, 6.44, 1.361]], "B": [[7.151, 8.725, 1.9], [8.073, 2.89, 11.332], [8.076, 6.807, 8.357], [0.562, 7.607, 0.095], [10.537, 1.814, 11.302], [1.929, 2.148, 7.466], [9.275, 3.082, 7.842], [1.752, 6.43, 7.858], [9.392, 0.759, 6.756]], "O": [[7.054, 0.168, 10.21], [2.127, 10.164, 7.34], [5.033, 7.431, 10.32], [10.101, 3.879, 8.598], [0.441, 10.857, 0.158], [5.803, 4.549, 6.648], [9.746, 1.845, 7.538], [2.457, 5.793, 8.821], [1.406, 7.545, 1.144], [2.314, 10.76, 4.816], [10.837, 8.435, 6.688], [1.411, 0.203, 2.49], [0.47, 5.985, 7.562], [4.564, 0.609, 9.263], [11.183, 9.901, 9.238], [6.874, 7.995, 0.747], [11.02, 1.569, 1.031], [10.271, 11.227, 6.664], [4.008, 7.616, 4.15], [3.209, 2.392, 7.914], [8.368, 10.734, 4.116], [6.746, 9.993, 6.216], [10.361, 8.925, 3.905], [6.033, 0.422, 4.654], [5.097, 0.746, 0.39], [6.183, 9.049, 2.77], [3.689, 0.966, 3.481], [9.002, 1.766, 11.205], [0.913, 2.896, 7.934], [8.153, 0.785, 6.165], [9.417, 10.637, 11.056], [6.199, 5.559, 0.088], [1.642, 1.151, 6.575], [6.237, 4.149, 9.265], [7.133, 7.516, 7.652], [5.852, 2.111, 7.627], [4.832, 2.784, 4.989], [5.899, 2.014, 2.67], [11.142, 2.008, 10.148], [10.966, 8.481, 0.04], [0.77, 4.255, 10.194], [9.37, 6.587, 7.912], [8.473, 9.089, 2.053], [2.816, 5.637, 2.875], [10.345, 10.959, 2.342], [3.448, 5.163, 5.47], [2.738, 8.812, 9.662], [0.692, 6.791, 10.479], [10.408, 6.511, 5.395], [7.755, 6.288, 9.568], [6.894, 2.632, 0.406], [8.458, 8.284, 5.557], [8.354, 4.088, 10.829], [2.81, 5.44, 11.441], [8.665, 9.505, 7.981], [5.308, 5.246, 4.004], [5.068, 9.945, 10.593], [7.528, 0.285, 1.268], [2.173, 7.587, 7.272], [4.478, 8.914, 8.073], [4.391, 7.344, 1.381], [8.062, 3.569, 7.469], [3.465, 9.95, 2.564], [4.084, 0.282, 6.662]], "Si": [[7.685, 8.857, 6.891], [2.547, 11.326, 6.292], [10.672, 6.729, 7.008], [4.397, 8.767, 9.719], [0.012, 3.293, 9.179], [7.085, 5.05, 10.319], [8.245, 0.16, 11.303], [1.737, 5.552, 10.277], [4.456, 1.35, 7.831], [6.48, 3.595, 7.751], [3.803, 6.029, 4.068], [4.895, 4.372, 5.324], [5.421, 0.01, 10.462], [2.731, 11.159, 3.286], [9.34, 9.953, 3.101], [6.288, 1.391, 1.276], [9.996, 8.085, 5.196], [0.119, 0.104, 1.563], [7.326, 11.197, 5.271], [5.089, 1.54, 4.002], [5.626, 7.074, 0.297], [10.904, 9.908, 10.806], [2.816, 8.876, 7.997]]}}, "run_times": ["melt and quench on the learned potential PET-MAD-S 1.6, 3 runs (96 to 99 atoms): 4,302 to 4,631 s each on 4 vCPUs (AMD EPYC).", "r²SCAN+rVV10 relaxation in VASP, 6 runs (96 to 104 atoms): 193 to 416 s each on 16 vCPUs (AMD EPYC, Intel Xeon).", "r²SCAN response to a field in VASP, 3 runs (96 to 99 atoms): 882 to 1,678 s each on 16 vCPUs (AMD EPYC, Intel Xeon).", "r²SCAN response to a field in VASP (again, by damped steps, as the Born charges had missed their sum rule), 2 runs (99 atoms): 2,068 to 2,974 s each on 16 vCPUs (AMD EPYC).", "r²SCAN+rVV10 force constants in VASP, 3 runs (96 to 99 atoms): 407 to 642 s each on 16 vCPUs (AMD EPYC, Intel Xeon).", "r²SCAN+rVV10 elastic constants in VASP, 5 runs (96 to 104 atoms): 590 to 796 s each on 16 vCPUs (AMD EPYC, Intel Xeon).", "HSE06 levels in VASP, 3 runs (96 to 99 atoms): 115 to 155 s each on 16 vCPUs (AMD EPYC, Intel Xeon).", "r²SCAN optical spectrum in VASP, 3 runs (96 to 99 atoms): 369 to 437 s each on 16 vCPUs (Intel Xeon).", "melt and quench on the learned potential PET-MAD-S 1.6 (with VASP's single points, to correct its pressure), 3 runs (99 to 104 atoms): 7,311 to 9,169 s each on 4 vCPUs (AMD EPYC)."]}